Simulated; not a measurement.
{"formula": "NiIr", "space_group": "Pmma", "property": "plasma frequency and Fermi velocity", "method": {"name": "r²SCAN", "program": "The DFT code and BoltzTraP2 26.3.1", "known_error": "In our tests on 28 metals, its plasma frequencies missed the measured ones by 13% in the median and were mostly too high, most of all in the magnets Fe and FeSn, at 1.7 and 2.6 times the measured."}, "notes": ["BoltzTraP2 interpolated the bands from 2277 irreducible k-points. The sums over the Fermi surface are at 300 K, without spin–orbit coupling. The plasma frequency is Drude's, unscreened. All electrons are taken to have one mean free path λ, which isn't calculated. Correlations that make electrons heavier are left out.", "These are the figures of the magnetic order that is given, and can change much with that order."], "caution": "The crystal's structure or ground state is in some doubt; see the notes after the results.", "structure": {"cell": {"a": 4.241, "b": 2.685, "c": 4.374}, "sites": [["Ni", "2e", 0.25, 0, 0.1696], ["Ir", "2f", 0.25, 0.5, 0.6745]], "relaxed_in": "r²SCAN", "starting_structure": "a calculated one from the Open Quantum Materials Database"}, "values": {"plasma_frequency_eV": 4.47, "rms_fermi_velocity_1e5_m_per_s": 2.79, "resistivity_times_mean_free_path_1e-16_ohm_m2": 7.74, "lowest_plasma_frequency_eV": 3.62, "highest_plasma_frequency_eV": 4.88, "resistivity_times_mean_free_path_along_best_axis_1e-16_ohm_m2": 6.27, "resistivity_times_mean_free_path_along_worst_axis_1e-16_ohm_m2": 11.2}, "ground_state": {"method": "r²SCAN", "program": "dft", "energy_above_hull_meV_per_atom": 90, "magnetic_order": "antiferromagnetic", "kind_of_order_is_decided_in_this_method": false}, "notes_on_the_results": {"notes": ["The plasma frequency is 4.88 eV along b, 4.79 along a and 3.62 along c, with a root mean square of 4.47. On their own k-mesh, these sums have 1.22 states per eV and atom at the Fermi level.", "The resistivity times λ is 6.27 × 10⁻¹⁶ Ω m² along a, 7.22 along b and 11.2 along c, with a harmonic mean of 7.74.", "The remaining notes are on the crystal's structure and ground state.", "The crystal lies 90 meV per atom above another structure of this formula, one from Alexandria in space group I4_1/amd.", "The magnetic order is undecided, since the lowest states are too close to rank with confidence. DFT often gives a metal weak moments that the real one lacks, so this one's may not be real.", "The moments vanish in a run with spin–orbit coupling, so the magnetic order that is given may exist only without it."]}, "run_times": {"this_property": ["r²SCAN single point with band energies, 12 runs (8 atoms, 2,178 k-points, spin-polarised): from 18 s (bands at 456 k-points) to 76 s (bands at 455 k-points) on 16 vCPUs, summing to 11 min.", "BoltzTraP2, band interpolation and Boltzmann transport, 4 runs (8 atoms, 24 bands): from 10 s (140 irreducible k-points) to 44 s (2,277 irreducible k-points) on 4 vCPUs (AMD EPYC), summing to 75 s.", "Together these used 3.1 vCPU-hours."]}}